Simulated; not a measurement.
{"formula": "Rb2CuCoCl6", "space_group": "C2/m", "property": "relaxed structure and formation energy", "method": {"name": "r²SCAN+U (U = 2.3 eV on Co)", "program": "dft", "known_error": "On oxides and halides with a U in our tests, it missed measured formation enthalpies by 0.03 eV per atom and volumes by 1% on average. Its competing phases and elements may have used any of our builds. Put on one zero, their energies agreed within 0.13 meV per atom in nine of ten, but about one magnetic run in fifty ended in another state."}, "notes": ["A learned potential took the relaxation's first steps, and DFT finished it. No distortion of lower symmetry was looked for, except any that an order of spins or orbitals brings, so the crystal may be unstable against one.", "The hull is built from a list of measured and predicted phases of these elements, in the same method. Most of those were relaxed by a learned potential and then loosely by DFT, which in a few left the potential's cell as it was.", "The energies of the metals with a U, and of O₂, F₂ and Cl₂, each have a shift that is fitted to measured formation enthalpies.", "A label such as Cl1 counts that element's sites, in the structure's order.", "The formation energy is relative to bcc Rb, fcc Cu, Co's fitted energy and Cl₂'s fitted energy.", "Our list of phases has no other structure of this formula, so none was compared.", "r²SCAN binds monovalent Cu in halides too weakly against divalent Cu and the metal, by 0.3 to 0.5 eV for each Cu atom in our tests against measurement. So it makes the real CuCl, CuBr and CuI unstable, and halides with less Cu too stable.", "r²SCAN+U can choose the wrong magnetic order, or give one to a crystal that really has none.", "With a U, an order of the d orbitals can distort a crystal far more than it really does."], "caution": "Some of these results are doubtful; see the notes after them.", "values": {"formation_energy_eV_per_atom": -1.446, "energy_above_hull_meV_per_atom": 19, "band_gap_eV": 0.72, "gap_is_direct": false, "least_direct_gap_eV": 0.93, "density_g_per_cm3": 3.45, "volume_Å3_per_atom": 24.33, "magnetic_order": "ferrimagnetic", "kind_of_order_is_decided_in_this_method": false, "net_moment_μB_per_formula_unit": 2.0, "dimensions_of_bonding": 3, "is_polar": false, "nearest_neighbours_Å": {"Cu–Cl": 2.31, "Co–Cl": 2.32, "Rb–Cl": 3.43}, "neighbours": {"Rb": "12 Cl at 3.43 to 3.56 Å [RbCl₁₂ cuboctahedron]", "Cu": "6 Cl (4 at 2.31 and 2 at 2.87 Å) [CuCl₆ octahedron, uneven bonds]", "Co": "6 Cl (2 at 2.32 and 4 at 2.54 Å) [CoCl₆ octahedron]", "Cl1": "1 Co at 2.32 Å, 1 Cu at 2.87 Å (Co–Cl–Cu 180°) and 4 Rb (2 at 3.43 and 2 at 3.44 Å)", "Cl2": "1 Cu at 2.31 Å, 1 Co at 2.54 Å (Cu–Cl–Co 180°) and 4 Rb (1 at 3.54, 1 at 3.55 and 2 at 3.56 Å)"}, "lowest_mixture_of_other_formulas": [{"formula": "Rb2CoCl4", "space_group": "Pnma", "share_of_atoms": 0.7, "formation_energy_eV_per_atom": -1.775, "structure_is_from": "the Materials Project"}, {"formula": "CuCl2", "space_group": "C2/m", "share_of_atoms": 0.3, "formation_energy_eV_per_atom": -0.739, "structure_is_from": "the Materials Project"}], "energy_above_that_mixture_meV_per_atom": 19}, "structure": {"cell": {"a": 12.405, "b": 6.86, "c": 6.837, "beta": 123.25}, "sites": [["Rb", "4i", 0.25, 0, 0.7499], ["Cu", "2a", 0, 0, 0], ["Co", "2d", 0, 0.5, 0.5], ["Cl", "4i", 0.2767, 0, 0.2764], ["Cl", "8j", 0.0008, 0.2376, 0.7622]], "relaxed_in": "r²SCAN+U (U = 2.3 eV on Co)", "before_relaxation": {"source": "a calculated one from the Alexandria database", "space_group": "I4/mmm", "cell": {"a": 6.856, "c": 10.604}, "sites": [["Rb", "4d", 0, 0.5, 0.25], ["Cu", "2a", 0, 0, 0], ["Co", "2b", 0, 0, 0.5], ["Cl", "4e", 0, 0, 0.2852], ["Cl", "8h", 0.2403, 0.2403, 0]]}}, "notes_on_the_results": {"notes": ["The crystal's structure is within 0.1 Å of space group I4/mmm.", "The crystal's relaxation began in space group I4/mmm with 10 atoms in the primitive cell, and didn't keep that symmetry.", "Through its 6 Cl, Cu shares corners with 6 Co. Through its 6 Cl, Co shares corners with 6 Cu. That count leaves out Rb.", "The magnetic order is undecided, since the lowest states are too close to rank with confidence.", "The gap depends on the order: in r²SCAN+U and on the same k-points, another state, with opposed spins and no net moment, has a gap that is 0.29 eV wider.", "Occupations of the d shells' natural orbitals, out of 1 for each spin, with U = 2.3 eV on Co: Co, majority 1.00 × 3, 0.99, 0.98 and minority 1.00, 0.99, 0.18, 0.10, 0.05.", "The electrons with a U may settle in several states, and this is the lowest that a search found in this cell. The orbitals with a U have less symmetry than the starting structure, and the atoms were free to follow.", "The band gap is indirect, from Γ to the zone-boundary point k = (1, 0, −0.5). Both edges of the gap belong to the majority spin. The least direct gap within one spin lies at a point near k = (0, 0.39, 0). Here k is in the reciprocal axes of the conventional cell.", "The crystal has moments on Cu, which has no U, and in our tests on such compounds the gap in r²SCAN+U was typically a third of HSE06's."]}, "run_times": {"relaxation_and_ground_state": ["The learned potential PET-OMat, first guess at the structure, which DFT may not use (10 atoms): 10 s on 4 vCPUs (AMD EPYC).", "r²SCAN+U single point, 3 runs (10 atoms, 75 k-points, spin-polarised): 39 to 63 s each on 4 vCPUs (Intel Xeon), summing to 2.6 min.", "r²SCAN+U search for the lowest filling of the orbitals, 3 runs (10 atoms, 16 k-points, spin-polarised, light settings): 21 s to 1.9 min each on 4 vCPUs (Intel Xeon), summing to 4.1 min.", "r²SCAN+U single point, 22 runs: from 8 s (10 atoms, 24 k-points, spin-polarised, light settings) to 77 s (20 atoms, 24 k-points, spin-polarised, light settings) on 4 vCPUs (Intel Xeon), summing to 12 min.", "r²SCAN+U single point, 10 runs (spin-polarised): from 15 s to 1.8 min (both of those: 20 atoms, 24 k-points, light settings) on 16 vCPUs (Intel Xeon), summing to 5.7 min.", "r²SCAN+U relaxation, 7 runs (spin-polarised): from 16 s (10 atoms, 72 k-points, 5 steps) to 73 s (40 atoms, 50 k-points, 2 steps) on 16 vCPUs (Intel Xeon), summing to 4.5 min.", "r²SCAN+U single point with band energies, 2 runs (10 atoms, 200 k-points, spin-polarised): 32 s (bands at 63 k-points) and 33 s (bands at 155 k-points) on 16 vCPUs (Intel Xeon).", "Together these used 4.3 vCPU-hours."]}}